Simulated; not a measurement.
{"formula": "Y2C", "space_group": "R-3m", "property": "a structure, formation energy and energy above competing phases from up to four learned potentials", "method": {"name": "a look by learned potentials, starting from the crystal as relaxed in r²SCAN+rVV10", "program": "UPET 0.3.1; MACE 0.3.16; ASE 3.30", "run_in": "the learned potential PET-OMATPES", "as_run": ["Learned potentials relaxed the crystal again, with its symmetry kept, so the structure and all values here come from their relaxations and not from DFT's. They give no moments and no gap. This is PET-OMATPES's structure."], "in_general": "Up to four learned potentials, and not DFT, relax the crystal, its elements and its likeliest competing phases: PET-MAD 1.6 and PET-OMATPES, which learned r²SCAN, and PET-OMat and MACE-MPA-0, which learned PBE. The first that suits it gives the values. None has dispersion or tells magnetic orders apart. For nine in ten dense, nonmagnetic crystals, volume was within 1% of r²SCAN's, and energy above competing phases within 25 meV per atom. ASE relaxes each structure, and our own scripts compare their energies. A gas is taken as a solid, with a fixed correction to r²SCAN's gas in the potentials that learned that functional.", "caveats": ["This crystal's bonds form no network in three dimensions. If its parts are held together only weakly, the volume can be far off, since the energy then changes little with the gaps between them and no potential has dispersion."]}, "notes": ["potential | learned from | space group | volume (Å³ per atom) | formation energy (eV per atom) | height above the lowest mixture (meV per atom) | height above the formula's lowest other listed structure (meV per atom)", "This crystal's bonds form no network in three dimensions. If its parts are held together only weakly, the volume can be far off, since the energy then changes little with the gaps between them and no potential has dispersion.", "Fixed settings of the potentials' relaxations of a crystal and its competing phases, unless a run says otherwise: BFGS moves the atoms and the cell together, in steps of up to 0.15 Å, until the forces are under 0.003 eV/Å or ten energies in a row lie within 0.04 meV per atom. It stops after 300 steps, or fewer in a cell of over 20 atoms, and has then settled only if its energy moved by under 2 meV per atom in the last fifth of those steps."], "structure": {"cell": {"a": 3.609, "c": 18.311}, "sites": [["Y", "6c", 0, 0, 0.2601], ["C", "3a", 0, 0, 0]], "relaxed_in": "r²SCAN+rVV10", "starting_structure": "a measured one from the Crystallography Open Database"}, "values": {"volume_in_a_learned_potential_at_its_own_relaxed_structure_in_Å³_per_atom": 23.19, "formation_energy_in_a_learned_potential_at_its_own_relaxed_structures_in_eV_per_atom": -0.427, "energy_above_competing_phases_in_a_learned_potential_at_its_own_relaxed_structures_in_meV_per_atom": -54}, "notes_on_the_results": {"notes": ["Learned potentials relaxed the crystal again, with its symmetry kept, so the structure and all values here come from their relaxations and not from DFT's. They give no moments and no gap. This is PET-OMATPES's structure.", "Relaxed Y₂C: space group R-3m, 3 atoms in the primitive cell, 23.19 Å³ per atom, 4.53 g/cm³", "{\"group\": \"R-3m\", \"cell\": {\"a\": 3.622, \"c\": 18.367}, \"sites\": [[\"Y\", \"6c\", 0, 0, 0.2603], [\"C\", \"3a\", 0, 0, 0]]}", "Neighbours: Y has 3 C at 2.48 Å and 9 Y (3 at 3.40 and 6 at 3.62 Å). C has 6 Y at 2.48 Å [CY₆ octahedron, angles 86 to 94°].", "The strongest bonds, judged by their lengths, form layers, and the shortest contact between those is Y–Y at 4.03 Å.", "PET-OMATPES | r²SCAN | R-3m | 23.19 | −0.427 | −54 | −22", "PET-OMat | PBE | R-3m | 22.91 | −0.312 | −59 | −16", "MACE-MPA-0 | PBE | R-3m | 23.34 | −0.286 | −61 | −12", "Each potential's energies are on its own scale. It relaxed the elements too, and the listed phases that were likeliest to compete: 2 compounds of other formulas and one other structure of this formula. In PET-OMATPES the energy above these competing phases is −54 meV per atom, which is the height above the mixture.", "PET-MAD is left out, since it learned from calculations without spin. Given the above, the following numbers count as no result, and can be far off. PET-MAD gave a volume of 23.56 Å³ per atom, a formation energy of −0.424 eV per atom, a height of −79 meV per atom above the lowest mixture and a height of −9 meV per atom above the formula's lowest other listed structure.", "In PET-OMATPES and PET-MAD, the lowest mixture is 56% Y₃C₂ (from Alexandria, space group P-3m1) and 44% Y₃C (from Alexandria, space group Immm), by atoms. In PET-OMat and MACE-MPA-0, it is 83% Y₃C₂ (from Alexandria, space group P-3m1) and 17% elemental Y (space group P6_3/mmc), by atoms. In each potential, the formula's lowest other listed structure is Y₂C (structure by analogy, space group P-3m1).", "Relaxing the crystal took 7 steps in PET-OMATPES (from PET-MAD's result), 6 steps in PET-OMat and 11 steps in MACE-MPA-0."]}, "run_times": {"this_calculation": ["The learned potentials MACE-MPA-0, PET-MAD, PET-OMat and PET-OMATPES, relaxation in each, 8 runs: from 20 s (2 atoms) to 24 s (3 atoms) on 4 vCPUs, summing to 3.0 min."]}}